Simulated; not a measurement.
{"formula": "Tl3LaPu2Se6", "space_group": "C2/m", "property": "relaxed structure and formation energy", "method": {"name": "r²SCAN+rVV10", "program": "dft", "known_error": "On compounds of Pa to Cm in our tests, with or without rVV10, it missed over 50 measured formation enthalpies by 0.07 to 0.08 eV per atom and 147 volumes by 2.2% on average."}, "notes": ["A learned potential took the relaxation's first steps, and DFT finished it. No distortion of lower symmetry was looked for, except any that an order of spins or orbitals brings, so the crystal may be unstable against one.", "The values with spin–orbit coupling rest on a further run, with no atom moved and the spins started along c. All the others leave it out. With Pa to Cm we haven't tested the coupling's effect on the formation energy against measurement, and it can differ much between functionals and between programs.", "The hull is built from a list of measured and predicted phases of these elements, in the same method. Most of those were relaxed by a learned potential and then loosely by DFT, which in a few left the potential's cell as it was.", "In our tests the cohesive energies of Th to Cm missed by up to 1 eV per atom.", "Without spin–orbit coupling, which lowers free atoms of Tl, Pb, Bi and Po, the cohesive energy is too high.", "The density takes Pu's mass number as 244.", "A label such as Tl1 counts that element's sites, in the structure's order.", "Our list of phases has no other structure of this formula, so none was compared.", "A partly filled 5f shell has several states in r²SCAN, and a calculation can end in one that is up to 0.1 eV per atom above the lowest, with another gap and another ranking of the magnetic orders.", "The moments on plutonium are the spins alone, without the orbital moment, which opposes the spin and is usually as large or larger. The real moments on plutonium, and their order, may be quite different, or they may vanish. With five 5f electrons plutonium's real moment is about 1 μB at most, and with six it is zero, so a larger spin here doesn't mean a larger real moment.", "Plutonium has no stable isotope, so this crystal is radioactive.", "r²SCAN+rVV10 can choose the wrong magnetic order, or give one to a crystal that really has none."], "caution": "Some of these results are doubtful; see the notes after them.", "values": {"formation_energy_eV_per_atom": -1.478, "energy_above_hull_meV_per_atom": 0, "cohesive_energy_eV_per_atom": 4.39, "band_gap_eV": 0.85, "gap_is_direct": true, "least_direct_gap_eV": 0.85, "density_g_per_cm3": 7.78, "volume_Å3_per_atom": 30.48, "magnetic_order": "antiferromagnetic", "kind_of_order_is_decided_in_this_method": true, "net_moment_μB_per_formula_unit": 0.0, "formation_energy_with_spin_orbit_eV_per_atom": -1.427, "band_gap_with_spin_orbit_eV": 0.77, "dimensions_of_bonding": 3, "is_polar": false, "nearest_neighbours_Å": {"Pu–Se": 2.93, "La–Se": 3.0, "Tl–Se": 3.28}, "neighbours": {"Tl1": "6 Se (2 at 3.29 and 4 at 3.33 Å) [TlSe₆ octahedron, angles 80 to 100°]", "Tl2": "6 Se (2 at 3.28, 2 at 3.33 and 2 at 3.34 Å) [TlSe₆ octahedron, angles 80 to 101°]", "La": "6 Se at 3.00 Å [LaSe₆ octahedron, angles 86 to 94°]", "Pu": "6 Se (4 at 2.93 and 2 at 2.94 Å) [PuSe₆ octahedron, angles 86 to 93°]", "Se1": "2 Pu at 2.93 Å, 1 La at 3.00 Å and 3 Tl (1 at 3.29 and 2 at 3.33 Å)", "Se2": "2 Pu at 2.93 and 2.94 Å, 1 La at 3.00 Å and 3 Tl (1 at 3.28, 1 at 3.33 and 1 at 3.34 Å)"}, "lowest_mixture_of_other_formulas": [{"formula": "TlPuSe2", "space_group": "R-3m", "share_of_atoms": 0.667, "formation_energy_eV_per_atom": -1.394, "structure_is_from": "Alexandria"}, {"formula": "TlLaSe2", "space_group": "R-3m", "share_of_atoms": 0.333, "formation_energy_eV_per_atom": -1.645, "structure_is_by_analogy": true}], "energy_above_that_mixture_meV_per_atom": 0}, "structure": {"cell": {"a": 7.482, "b": 12.864, "c": 7.993, "beta": 108.05}, "sites": [["Tl", "2a", 0, 0, 0], ["Tl", "4g", 0, 0.3348, 0], ["La", "2d", 0, 0.5, 0.5], ["Pu", "4h", 0, 0.1669, 0.5], ["Se", "4i", 0.2291, 0, 0.7089], ["Se", "8j", 0.2406, 0.3295, 0.7117]], "relaxed_in": "r²SCAN+rVV10", "before_relaxation": {"source": "a calculated one from the Alexandria database", "space_group": "C2/m", "cell": {"a": 7.463, "b": 12.92, "c": 8.087, "beta": 107.9}, "sites": [["Tl", "2a", 0, 0, 0], ["Tl", "4g", 0, 0.334, 0], ["La", "2d", 0, 0.5, 0.5], ["Pu", "4h", 0, 0.1668, 0.5], ["Se", "4i", 0.2242, 0, 0.705], ["Se", "8j", 0.2411, 0.328, 0.7072]]}}, "notes_on_the_results": {"notes": ["Through its 6 Se, each Tl shares edges with 6 Tl, 2 La and 4 Pu, and corners with 2 La and 4 Pu. Through its 6 Se, La shares edges with 6 Tl and 6 Pu, and corners with 6 Tl. Through its 6 Se, Pu shares edges with 6 Tl, 3 La and 3 Pu, and corners with 6 Tl.", "The formation energy is relative to hcp Tl, double hcp La, distorted δ-Pu (not its usual form, antiferromagnetic in r²SCAN+rVV10, unlike the real metal) and trigonal Se.", "Its gap is called direct or indirect in the zone of the magnetic cell, which is twice as large as the crystal's primitive cell and folds its bands. r²SCAN puts the filled 5f levels of plutonium too high and the empty ones too low, so the real gap may be much wider than r²SCAN's.", "Spin–orbit coupling changes the gap by at most a third, and on average narrows the direct gaps by under a third of the least one, so the bands are taken not to be inverted by it. Its band edges weren't searched for again with spin–orbit coupling, so its gap with that may be too wide."]}, "run_times": {"relaxation_and_ground_state": ["The learned potential PET-OMat, first guess at the structure, which DFT may not use (12 atoms): 11 s on 4 vCPUs (Intel Xeon).", "r²SCAN+rVV10 single point (12 atoms, 3×3×3 k-mesh, spin-polarised): 1.8 min on 4 vCPUs (Intel Xeon).", "r²SCAN+rVV10 single point, 14 runs (spin-polarised): from 51 s (12 atoms, 60 k-points, light settings) to 2.6 min (12 atoms, 128 k-points) on 16 vCPUs (Intel Xeon), summing to 21 min.", "r²SCAN+rVV10 relaxation, 8 runs (spin-polarised): from 95 s (12 atoms, 5×5×5 k-mesh, 2 steps) to 12 min (24 atoms, 32 k-points, 8 steps) on 16 vCPUs (Intel Xeon), summing to 41 min.", "r²SCAN+rVV10 single point with band energies, 3 runs (24 atoms, spin-polarised): from 2.0 min (24 k-points, bands at 10 k-points) to 7.3 min (72 k-points, bands at 75 k-points) on 16 vCPUs (Intel Xeon), summing to 12 min.", "r²SCAN+rVV10+SOC single point with band energies (24 atoms, 24 k-points, bands at 10 k-points): 21 min on 16 vCPUs (Intel Xeon).", "Together these used 25 vCPU-hours."]}}